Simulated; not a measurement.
{"formula": "Cd2GeSiP4", "space_group": "I-4", "property": "point defect", "of": {"defect": "Li on Cd's site", "site": ["Cd", "2c", 0, 0.5, 0.25]}, "method": {"name": "r²SCAN supercell at one k-point, searched from several starting structures in PBEsol, corrected for its size, and set against HSE06's band edges", "program": "VASP 6.6.1, with our DFT code for the band edges and the permittivity, and pydefect 0.10.1 for the correction", "known_error": "Twenty-four acceptors' levels were 0.26 eV from measured ones on average, and mostly too deep; formation energies were 0.5 eV off for Schottky and Frenkel pairs, nearly all in halides, and a like calculation of neutral oxygen vacancies was 0.8 eV off."}, "notes": ["Only the nearest neighbours are listed, so longer bonds may be left out.", "The remaining notes are on the crystal's structure and ground state.", "The gap in r²SCAN is typically 20 to 30% too narrow, by our tests."], "structure": {"cell": {"a": 5.728, "c": 10.65}, "sites": [["Cd", "2a", 0, 0, 0], ["Cd", "2c", 0, 0.5, 0.25], ["Ge", "2b", 0, 0, 0.5], ["Si", "2d", 0, 0.5, 0.75], ["P", "8g", 0.2101, 0.2561, 0.628]], "relaxed_in": "r²SCAN", "starting_structure": "a calculated one from the Open Quantum Materials Database"}, "values": {"host_band_gap_eV": 2.08, "stable_charges": [0, -1], "transition_levels": [{"charges": "0/-1", "above_valence_band_eV": 0.03, "below_conduction_band_eV": 2.05, "kind": "shallow acceptor"}], "formation_energy_with_fermi_level_at_valence_band_top_eV": {"+1": 1.66, "0": 1.16, "-1": 1.19}, "formation_energy_with_fermi_level_in_mid_gap_eV": 0.15, "growth_for_these_energies": {"favours_the_defect": "most", "chemical_potentials_from_elements_at_0_K_eV": {"Li": -1.23, "Cd": -0.48}, "in_equilibrium_with": ["elemental Ge", "solid CdGeP₂ from the Materials Project", "solid Li₂SiP₂ from OQMD", "solid Li₃Si₃P₇ from OQMD"]}}, "ground_state": {"method": "r²SCAN", "program": "our DFT code", "energy_above_hull_meV_per_atom": 0, "magnetic_order": "none"}, "notes_on_the_results": {"notes": ["Charges from +1 to −1 were calculated, in a supercell of 48 atoms whose images lie 10.5 Å apart. There, at one mean-value k-point, away from Γ, VASP relaxed ten defect structures with PBEsol, and then, with r²SCAN, the best at each charge that the defect held. A relaxation stops, often at its first step in the second functional, once it is predicted to gain under 4 meV more in the first or 8 meV in the second, and that gain is counted. One that runs out of steps may have up to 50 meV left. The size correction (after Kumagai and Oba) uses a static permittivity of 12.5 to 12.8 by axis. Of two sites it is on the one that is lowest at a charge of −1, by 0.05 eV in PBEsol. Its other charges were started only there, and on another site its levels may differ.", "Aligned by the mean electrostatic potential, HSE06's valence-band top lies 0.28 eV below r²SCAN's, and its conduction-band bottom 0.18 eV above r²SCAN's, whose gap is 1.63 eV with the supercell's settings. Unless it is said below, a deep level stays put while those edges move, so its depth changes by that edge's shift.", "The level (0/−1) is shallow: no deeper state of its hole was found by a search that began in PBEsol, and a hydrogen-like model with a calculated band mass of 0.37 free-electron masses binds it by roughly 0.032 eV. No positive state was found to be stable in the gap (though the crossing (+1/−1) lies only 0.23 eV inside the valence band).", "At a charge of −1, it has 4 P at 2.47 Å, where Cd had 4 P at 2.57 Å.", "At a charge of +1 it or the atoms near it can rearrange, but the best such structure that was found misses being stable by 0.50 eV where it comes nearest: it has 4 P at 2.35 to 2.56 Å, where Cd had 4 P at 2.57 Å, and lies 0.5 Å off the site, and one P atom has moved 1.2 Å off its site, and two P have formed a bond of 2.30 Å.", "With the Fermi level less than 0.89 eV below the conduction-band bottom its energy is below zero, so it would form until it had pushed the Fermi level back."]}, "run_times": {"this_property": ["Our DFT code, r²SCAN single point (8 atoms, 4×4×4 k-mesh): 10 s on 4 vCPUs (AMD EPYC).", "Our DFT code, HSE06 single point with band energies (8 atoms, 4×4×4 k-mesh, bands at 1 k-point): 28 s on 16 vCPUs (AMD EPYC).", "Our DFT code, r²SCAN single point with band energies (8 atoms, 5×5×5 k-mesh, bands at 4 k-points): 7 s on 4 vCPUs (AMD EPYC).", "Our DFT code, r²SCAN DFPT Γ-point phonons, permittivity and Born charges with their ground state (8 atoms, 5×5×5 k-mesh, further k-points of its own for the field's response): 30 s on 16 vCPUs (AMD EPYC).", "pydefect, finite-size charge corrections, 9 runs: 2 to 3 s each on 4 vCPUs, summing to 19 s.", "Its runs, timed or not, include those on the perfect crystal, and any on an element, but not those behind its hull of competing phases."]}}